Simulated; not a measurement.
{"formula": "C14H8Mn2N12W", "space_group": "P-1", "property": "magnetic ground state among collinear orders", "method": {"name": "r²SCAN+rVV10", "program": "dft", "known_error": "On insulators without a U in our tests, it told rightly whether a magnet has a net moment or is an antiferromagnet in 124 of 135, missed measured ordered moments by 0.4 μB on average, and gave an order to 9 of 22 that really have none. Its competing phases and elements may have used any of our builds. Put on one zero, their energies agreed within 0.13 meV per atom in nine of ten, but about one magnetic run in fifty ended in another state."}, "notes": ["The moments are spins alone, and a site's is that within a sphere whose radius is about 0.4 of its atom's shortest bond.", "A label such as Mn1 counts that element's sites, in the structure's order.", "The values with spin–orbit coupling rest on a further run, with no atom moved and the spins started along c. All the others leave it out.", "Without a U, the gap in r²SCAN+rVV10 of a compound with moments on an open d shell can be several times too narrow."], "caution": "Some of these results are doubtful; see the notes after them.", "structure": {"cell": {"a": 9.721, "b": 9.786, "c": 10.752, "alpha": 95.15, "beta": 104.42, "gamma": 102.39}, "sites": [["Mn", "2i", 0.1142, 0.2339, 0.4719], ["Mn", "2i", 0.347, 0.7161, 0.1969], ["W", "2i", 0.4263, 0.7346, 0.7127], ["C", "2i", 0.0128, 0.6204, 0.1958], ["C", "2i", 0.0317, 0.6819, 0.0111], ["C", "2i", 0.0587, 0.9697, 0.2492], ["C", "2i", 0.0708, 0.9334, 0.3707], ["C", "2i", 0.1265, 0.3987, 0.8813], ["C", "2i", 0.1604, 0.1207, 0.7312], ["C", "2i", 0.2102, 0.7725, 0.6766], ["C", "2i", 0.2738, 0.5369, 0.6325], ["C", "2i", 0.3723, 0.7267, 0.8944], ["C", "2i", 0.3765, 0.1665, 0.1362], ["C", "2i", 0.3565, 0.7326, 0.5063], ["C", "2i", 0.3984, 0.2506, 0.3732], ["C", "2i", 0.4789, 0.4373, 0.2315], ["C", "2i", 0.4694, 0.9603, 0.7233], ["N", "2i", 0.0676, 0.1232, 0.6182], ["N", "2i", 0.0877, 0.0649, 0.8126], ["N", "2i", 0.0896, 0.7816, 0.6485], ["N", "2i", 0.111, 0.6705, 0.1275], ["N", "2i", 0.1119, 0.3592, 0.9974], ["N", "2i", 0.1865, 0.4327, 0.582], ["N", "2i", 0.2663, 0.1093, 0.0611], ["N", "2i", 0.2969, 0.2395, 0.4137], ["N", "2i", 0.3524, 0.7259, 0.9966], ["N", "2i", 0.3228, 0.7253, 0.3939], ["N", "2i", 0.4262, 0.531, 0.2054], ["N", "2i", 0.4964, 0.9166, 0.2615], ["H", "2i", 0.049, 0.6026, 0.2948], ["H", "2i", 0.0745, 0.7172, 0.933], ["H", "2i", 0.1399, 0.0143, 0.2022], ["H", "2i", 0.1389, 0.0604, 0.9079], ["H", "2i", 0.1682, 0.9389, 0.4474], ["H", "2i", 0.1956, 0.3598, 0.0752], ["H", "2i", 0.2321, 0.4369, 0.8653], ["H", "2i", 0.2782, 0.1555, 0.7555]], "relaxed_in": "r²SCAN+rVV10", "starting_structure": "a measured one from the Crystallography Open Database"}, "values": {"magnetic_order": "antiferromagnetic", "kind_of_order_is_decided_in_this_method": true, "net_moment_μB_per_formula_unit": 0.0, "site_moments_μB": {"Mn1": [3.91, -3.91], "Mn2": [4.08, -4.08]}, "with_spin_orbit": {"sizes_of_spin_moments_μB": {"Mn": {"from": 3.91, "to": 4.08}}}, "without_it_on_the_same_k_points": {"sizes_of_spin_moments_μB": {"Mn": {"from": 3.91, "to": 4.08}}}, "list_of_orders": [{"order": "spins opposed in all of the Mn1–Mn1 pairs at 4.80 Å, none of the Mn1–Mn2 pairs at 6.11 Å, none of the Mn1–Mn1 pairs at 6.12 Å and all of the Mn2–Mn2 pairs at 7.19 Å", "energy_meV_per_magnetic_atom": -4.0}, {"order": "the ground state's order (spins opposed in all of the Mn1–Mn1 pairs at 4.80 Å, none of the Mn1–Mn2 pairs at 6.11 Å, all of the Mn1–Mn1 pairs at 6.12 Å and all of the Mn2–Mn2 pairs at 7.19 Å)", "energy_meV_per_magnetic_atom": -3.9}, {"order": "spins opposed in all of the Mn1–Mn1 pairs at 4.80 Å, none of the Mn1–Mn2 pairs at 6.11 Å, none of the Mn1–Mn1 pairs at 6.12 Å and none of the Mn2–Mn2 pairs at 7.19 Å", "energy_meV_per_magnetic_atom": -3.7}, {"order": "parallel spins", "energy_meV_per_magnetic_atom": 0}]}, "ground_state": {"method": "r²SCAN+rVV10", "program": "dft", "energy_above_hull_meV_per_atom": 292}, "notes_on_the_results": {"notes": ["By their coarse meshes of k-points, the list's energies can be several meV off.", "The crystal's relaxation moved far from the starting structure.", "Spins are opposed in all of the Mn1–Mn1 pairs at 4.80 Å and in all of the Mn1–Mn2 pairs at 5.45 Å. The spins form alternating (0 1 −2) layers, 1.9 to 3.0 Å apart.", "This is the lowest state found from 34 collinear starts. The list's distances and energies, per Mn, are from rougher runs with fewer k-points, on the structure relaxed from parallel spins. With the full k-points, and relaxed only where that promised a gain, this state lies 3.9 meV per Mn below parallel spins. Relaxing this order promised next to no gain, so its structure is the one to which the parallel start relaxed. The order that is lowest in the list has no final run to set against this one, so the pattern of the opposed spins is in doubt. The list leaves out further states, from −3.5 up."]}}